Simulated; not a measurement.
{"series": "Crystals in P-62m with 3 Mo, 1+2 P and 3 X in the primitive cell: Hall coefficients", "what_changes": "the element X, and at times its site or the structure's type", "about": "These values are gathered from the members' own records, and the series may have further members that aren't given here. A pair of members is compared in the methods that have both. The methods disagree on it if two put it in opposite orders, each by more than any stated margin, and it's otherwise too close to tell if one is within that margin. Signs are counted likewise. A percentage is null where the mean size is within the margin. Agreement between methods doesn't show that they're right.", "quantities": [{"quantity": "the mean weak-field Hall coefficient at 295 K, for equal mean free paths, in 1e-10 m³/C", "methods_and_checks": ["Plane-wave PAW DFT, on perfect crystals at zero pressure, some of which may really be disordered, or stable only at another pressure or temperature. The main method is r²SCAN. Every method takes the main one's 0 K lattice. The transport is semiclassical, and the scattering isn't calculated: all states are assumed to have equal paths. The mean is a third of the Hall tensor's trace, and is negative for electrons. Our Hall coefficients missed their lab check, which was fixed beforehand for equal paths. In 15 nonmagnetic compounds at room temperature, two of them silicides and none an aluminide, the main method's differed from the measured ones by a median 59%, with one sign wrong, and 5 of 14 elements' signs were wrong too. For equal times the compounds' differed by 57%, with no sign wrong. With the phonons' own scattering they differed by 39%, with no sign wrong, in the 14 that gave a value. Most of the measurements are of films or were read off figures, and three doubtful ones were left out. Other studies of three of our worst misses, which we looked for only afterwards, differ from those used by up to tenfold and lie nearer to ours, so these figures may overstate our errors up to twofold."], "members": [{"member": "MoNiP (P-62m)", "note": "In HSE06 the program warned of a possible lower state, with a gap or unpaired spins, though true metals can get that warning too. None was searched for.", "r²SCAN": -5.79, "PBEsol": -5.25, "LAK": -6.05, "HSE06": -6.22, "r²SCAN with spin–orbit coupling": -5.96}, {"member": "ZrMoP (P-62m)", "note": "In HSE06 the program warned of a possible lower state, with a gap or unpaired spins, though true metals can get that warning too. None was searched for. The mean Hall coefficient's sign depends on the scattering: r²SCAN's for equal paths is the opposite of that for equal times, and so may be wrong. In r²SCAN its bands' parts of the mean Hall coefficient for equal paths nearly cancel, so unequal scattering could change even its sign. In r²SCAN its ρλ differs 2.2-fold between directions, so a polycrystal's Hall coefficient can lie far from this mean.", "r²SCAN": 1.84, "PBEsol": 3.88, "LAK": 0.896, "HSE06": 0.41, "r²SCAN with spin–orbit coupling": 1.8}, {"member": "HfMoP (P-62m)", "note": "In HSE06 the program warned of a possible lower state, with a gap or unpaired spins, though true metals can get that warning too. None was searched for. The mean Hall coefficient's sign depends on the scattering: r²SCAN's for equal paths is the opposite of that for equal times, and so may be wrong. In r²SCAN its bands' parts of the mean Hall coefficient for equal paths nearly cancel, so unequal scattering could change even its sign. In r²SCAN its ρλ differs 2.4-fold between directions, so a polycrystal's Hall coefficient can lie far from this mean.", "r²SCAN": 2.0, "PBEsol": 4.09, "LAK": 1.0, "HSE06": 1.06, "r²SCAN with spin–orbit coupling": 3.03}], "agreement": {"margin": 0.05, "all methods": {"on_each_member's_sign": {"agree": 3, "disagree": 0}, "on_each_pair's_order": {"agree": 3, "disagree": 0}}, "PBEsol against r²SCAN": {"on_each_member's_sign": {"agree": 3, "disagree": 0}, "on_each_pair's_order": {"agree": 3, "disagree": 0}, "mean_difference": 1.56, "mean_absolute_difference_as_percent_of_the_mean_size": 48.5, "mean_absolute_difference_in_changes_between_members_as_percent_of_their_mean_size": 19.9}, "LAK against r²SCAN": {"on_each_member's_sign": {"agree": 3, "disagree": 0}, "on_each_pair's_order": {"agree": 3, "disagree": 0}, "mean_difference": -0.735, "mean_absolute_difference_as_percent_of_the_mean_size": 22.9, "mean_absolute_difference_in_changes_between_members_as_percent_of_their_mean_size": 9.5}, "HSE06 against r²SCAN": {"on_each_member's_sign": {"agree": 3, "disagree": 0}, "on_each_pair's_order": {"agree": 3, "disagree": 0}, "mean_difference": -0.933, "mean_absolute_difference_as_percent_of_the_mean_size": 29.1, "mean_absolute_difference_in_changes_between_members_as_percent_of_their_mean_size": 12.8}, "r²SCAN with spin–orbit coupling against r²SCAN": {"on_each_member's_sign": {"agree": 3, "disagree": 0}, "on_each_pair's_order": {"agree": 3, "disagree": 0}, "mean_difference": 0.273, "mean_absolute_difference_as_percent_of_the_mean_size": 12.9, "mean_absolute_difference_in_changes_between_members_as_percent_of_their_mean_size": 15.4}}}, {"quantity": "the mean weak-field Hall coefficient at 295 K, for equal relaxation times, in 1e-10 m³/C", "methods_and_checks": ["Plane-wave PAW DFT, on perfect crystals at zero pressure, some of which may really be disordered, or stable only at another pressure or temperature. The main method is r²SCAN. Every method takes the main one's 0 K lattice. The transport is semiclassical, and the scattering isn't calculated: all states are assumed to have equal times. The mean is a third of the Hall tensor's trace, and is negative for electrons. Our Hall coefficients missed their lab check, which was fixed beforehand for equal paths. In 15 nonmagnetic compounds at room temperature, two of them silicides and none an aluminide, the main method's differed from the measured ones by a median 59%, with one sign wrong, and 5 of 14 elements' signs were wrong too. For equal times the compounds' differed by 57%, with no sign wrong. With the phonons' own scattering they differed by 39%, with no sign wrong, in the 14 that gave a value. Most of the measurements are of films or were read off figures, and three doubtful ones were left out. Other studies of three of our worst misses, which we looked for only afterwards, differ from those used by up to tenfold and lie nearer to ours, so these figures may overstate our errors up to twofold."], "members": [{"member": "MoNiP (P-62m)", "note": "In HSE06 the program warned of a possible lower state, with a gap or unpaired spins, though true metals can get that warning too. None was searched for.", "r²SCAN": -9.92, "PBEsol": -9.21, "LAK": -10.4, "HSE06": -10.4, "r²SCAN with spin–orbit coupling": -10.3}, {"member": "ZrMoP (P-62m)", "note": "In HSE06 the program warned of a possible lower state, with a gap or unpaired spins, though true metals can get that warning too. None was searched for. The mean Hall coefficient's sign depends on the scattering: r²SCAN's for equal paths is the opposite of that for equal times, and so may be wrong. In r²SCAN its bands' parts of the mean Hall coefficient for equal paths nearly cancel, so unequal scattering could change even its sign. In r²SCAN its ρλ differs 2.2-fold between directions, so a polycrystal's Hall coefficient can lie far from this mean.", "r²SCAN": -1.41, "PBEsol": 1.24, "LAK": -2.44, "HSE06": -1.94, "r²SCAN with spin–orbit coupling": -1.56}, {"member": "HfMoP (P-62m)", "note": "In HSE06 the program warned of a possible lower state, with a gap or unpaired spins, though true metals can get that warning too. None was searched for. The mean Hall coefficient's sign depends on the scattering: r²SCAN's for equal paths is the opposite of that for equal times, and so may be wrong. In r²SCAN its bands' parts of the mean Hall coefficient for equal paths nearly cancel, so unequal scattering could change even its sign. In r²SCAN its ρλ differs 2.4-fold between directions, so a polycrystal's Hall coefficient can lie far from this mean.", "r²SCAN": -2.22, "PBEsol": -1.33, "LAK": -2.15, "HSE06": -1.76, "r²SCAN with spin–orbit coupling": -0.944}], "agreement": {"margin": 0.05, "all methods": {"on_each_member's_sign": {"agree": 2, "disagree": 1}, "on_each_pair's_order": {"agree": 2, "disagree": 1}}, "PBEsol against r²SCAN": {"on_each_member's_sign": {"agree": 2, "disagree": 1}, "on_each_pair's_order": {"agree": 3, "disagree": 0}, "mean_difference": 1.42, "mean_absolute_difference_as_percent_of_the_mean_size": 31.4, "mean_absolute_difference_in_changes_between_members_as_percent_of_their_mean_size": 22.8}, "LAK against r²SCAN": {"on_each_member's_sign": {"agree": 3, "disagree": 0}, "on_each_pair's_order": {"agree": 2, "disagree": 1}, "mean_difference": -0.48, "mean_absolute_difference_as_percent_of_the_mean_size": 11.7, "mean_absolute_difference_in_changes_between_members_as_percent_of_their_mean_size": 12.9}, "HSE06 against r²SCAN": {"on_each_member's_sign": {"agree": 3, "disagree": 0}, "on_each_pair's_order": {"agree": 2, "disagree": 1}, "mean_difference": -0.183, "mean_absolute_difference_as_percent_of_the_mean_size": 10.8, "mean_absolute_difference_in_changes_between_members_as_percent_of_their_mean_size": 11.6}, "r²SCAN with spin–orbit coupling against r²SCAN": {"on_each_member's_sign": {"agree": 3, "disagree": 0}, "on_each_pair's_order": {"agree": 2, "disagree": 1}, "mean_difference": 0.249, "mean_absolute_difference_as_percent_of_the_mean_size": 13.3, "mean_absolute_difference_in_changes_between_members_as_percent_of_their_mean_size": 19.5}}}, {"quantity": "the transverse magnetoresistance at 295 K, in 10 T and for a path of 10 nm, in %", "methods_and_checks": ["Plane-wave PAW DFT, on perfect crystals at zero pressure, some of which may really be disordered, or stable only at another pressure or temperature. The main method is r²SCAN. Every method takes the main one's 0 K lattice. The transport is semiclassical, and the scattering isn't calculated: all states are assumed to have equal paths. It's a mean over three axes at right angles, and has no lab check."], "members": [{"member": "MoNiP (P-62m)", "note": "In HSE06 the program warned of a possible lower state, with a gap or unpaired spins, though true metals can get that warning too. None was searched for.", "r²SCAN": 0.8, "PBEsol": 0.94, "LAK": 0.77, "HSE06": 0.63, "r²SCAN with spin–orbit coupling": 0.83}, {"member": "ZrMoP (P-62m)", "note": "In HSE06 the program warned of a possible lower state, with a gap or unpaired spins, though true metals can get that warning too. None was searched for.", "r²SCAN": 3.4, "PBEsol": 3.5, "LAK": 3.1, "HSE06": 2.8, "r²SCAN with spin–orbit coupling": 3.2}, {"member": "HfMoP (P-62m)", "note": "In HSE06 the program warned of a possible lower state, with a gap or unpaired spins, though true metals can get that warning too. None was searched for.", "r²SCAN": 3.1, "PBEsol": 3.5, "LAK": 2.9, "HSE06": 2.7, "r²SCAN with spin–orbit coupling": 2.6}], "agreement": {"margin": 0.01, "all methods": {"on_each_member's_sign": {"agree": 3, "disagree": 0}, "on_each_pair's_order": {"agree": 2, "disagree": 0, "too_close_to_tell": 1}}, "PBEsol against r²SCAN": {"on_each_member's_sign": {"agree": 3, "disagree": 0}, "on_each_pair's_order": {"agree": 2, "disagree": 0, "too_close_to_tell": 1}, "mean_difference": 0.213, "mean_absolute_difference_as_percent_of_the_mean_size": 8.8, "mean_absolute_difference_in_changes_between_members_as_percent_of_their_mean_size": 11.5}, "LAK against r²SCAN": {"on_each_member's_sign": {"agree": 3, "disagree": 0}, "on_each_pair's_order": {"agree": 3, "disagree": 0}, "mean_difference": -0.177, "mean_absolute_difference_as_percent_of_the_mean_size": 7.3, "mean_absolute_difference_in_changes_between_members_as_percent_of_their_mean_size": 10.4}, "HSE06 against r²SCAN": {"on_each_member's_sign": {"agree": 3, "disagree": 0}, "on_each_pair's_order": {"agree": 3, "disagree": 0}, "mean_difference": -0.39, "mean_absolute_difference_as_percent_of_the_mean_size": 16.0, "mean_absolute_difference_in_changes_between_members_as_percent_of_their_mean_size": 16.5}, "r²SCAN with spin–orbit coupling against r²SCAN": {"on_each_member's_sign": {"agree": 3, "disagree": 0}, "on_each_pair's_order": {"agree": 3, "disagree": 0}, "mean_difference": -0.223, "mean_absolute_difference_as_percent_of_the_mean_size": 10.0, "mean_absolute_difference_in_changes_between_members_as_percent_of_their_mean_size": 20.4}}}]}